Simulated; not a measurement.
{"formula": "Zr2TiNi4As4", "space_group": "Pm", "property": "electric field gradients and quadrupole couplings", "method": {"name": "r²SCAN", "program": "our DFT code", "known_error": "In our tests on 74 crystals, 83 quadrupole couplings of various elements lay typically 10% from the measured ones, and within 25% four times in five, though small ones can be far off."}, "notes": ["The gradients are for atoms at rest. Vzz is the tensor's principal value of largest size. A coupling is the size of eQVzz/h, for the isotope's tabulated quadrupole moment Q (Stone, IAEA, INDC(NDS)-0833, 2021). A site's number counts its element's sites in the structure's order.", "The gradient at Ni1, Ni2, Ni3 and Ni4 is less sure than the known error says. In our repeats of gradients over 0.3 × 10²¹ V/m² that passed our other checks, our DFT code's and VASP's sizes differed by over a quarter at 17 of 48 sites of Ni and 12 of 44 of Ir, against 4% of all others."], "caution": "Some of these results are doubtful; see the notes after them.", "structure": {"cell": {"a": 6.364, "b": 3.787, "c": 7.141, "beta": 90.43}, "sites": [["Zr", "1a", 0, 0, 0], ["Zr", "1b", 0.4652, 0.5, 0.5112], ["Ti", "1a", 0.5113, 0, 0.1359], ["Ni", "1a", 0.1291, 0, 0.3758], ["Ni", "1a", 0.5999, 0, 0.7666], ["Ni", "1b", 0.3424, 0.5, 0.8823], ["Ni", "1b", 0.8376, 0.5, 0.2639], ["As", "1a", 0.2208, 0, 0.6949], ["As", "1a", 0.7596, 0, 0.4458], ["As", "1b", 0.2252, 0.5, 0.1966], ["As", "1b", 0.7119, 0.5, 0.9349]], "relaxed_in": "r²SCAN", "starting_structure": "a calculated one from the Open Quantum Materials Database"}, "values": {"sites": {"Zr1": {"Vzz_1e21_V_per_m2": -2.89, "asymmetry": 0.58, "isotope": "91Zr", "quadrupole_coupling_size_MHz": 12.3, "highest_NQR_line_MHz": 3.49}, "Zr2": {"Vzz_1e21_V_per_m2": 5.64, "asymmetry": 1.0, "isotope": "91Zr", "quadrupole_coupling_size_MHz": 24.0, "highest_NQR_line_MHz": 6.35}, "Ti": {"Vzz_1e21_V_per_m2": -2.21, "asymmetry": 0.3, "isotope": "49Ti", "quadrupole_coupling_size_MHz": 13.2, "highest_NQR_line_MHz": 2.81}, "Ni1": {"Vzz_1e21_V_per_m2": -1.41, "asymmetry": 0.26, "isotope": "61Ni", "quadrupole_coupling_size_MHz": 5.52, "highest_NQR_line_MHz": 2.79}, "Ni2": {"Vzz_1e21_V_per_m2": -1.42, "asymmetry": 0.96, "isotope": "61Ni", "quadrupole_coupling_size_MHz": 5.57, "highest_NQR_line_MHz": 3.18}, "Ni3": {"Vzz_1e21_V_per_m2": 3.29, "asymmetry": 0.35, "isotope": "61Ni", "quadrupole_coupling_size_MHz": 12.9, "highest_NQR_line_MHz": 6.58}, "Ni4": {"Vzz_1e21_V_per_m2": 1.9, "asymmetry": 0.25, "isotope": "61Ni", "quadrupole_coupling_size_MHz": 7.45, "highest_NQR_line_MHz": 3.76}, "As1": {"Vzz_1e21_V_per_m2": -14.7, "asymmetry": 0.56, "Vzz_axis": "towards a neighbouring Zr", "isotope": "75As", "quadrupole_coupling_size_MHz": 110, "highest_NQR_line_MHz": 58.0}, "As2": {"Vzz_1e21_V_per_m2": 5.35, "asymmetry": 0.93, "Vzz_axis": "at 59° to its shortest bond (to Ni)", "isotope": "75As", "quadrupole_coupling_size_MHz": 40.2, "highest_NQR_line_MHz": 22.8}, "As3": {"Vzz_1e21_V_per_m2": 5.19, "asymmetry": 0.59, "Vzz_axis": "at 31° to its shortest bond (to Ni)", "isotope": "75As", "quadrupole_coupling_size_MHz": 39.0, "highest_NQR_line_MHz": 20.6}, "As4": {"Vzz_1e21_V_per_m2": 10.4, "asymmetry": 0.19, "Vzz_axis": "towards a neighbouring Ni", "isotope": "75As", "quadrupole_coupling_size_MHz": 78.2, "highest_NQR_line_MHz": 39.3}}}, "ground_state": {"method": "r²SCAN", "program": "our DFT code", "energy_above_hull_meV_per_atom": 37, "magnetic_order": "none"}, "notes_on_the_results": {"notes": ["By Löwdin's projections, As1's p orbital along the axis of Vzz holds 1.37 electrons, and the two across it 1.25 each on average; As2's p orbital along the axis of Vzz holds 1.29 electrons, and the two across it 1.32 each on average; As4's p orbital along the axis of Vzz holds 1.26 electrons, and the two across it 1.34 each on average. These counts move charge from anions to cations, so they compare only between sites with like neighbours, and to about 0.03 electron. In our tests an imbalance of under 0.2 electron followed the gradient poorly.", "At Zr1, Zr2, Ti, Ni1, Ni2, Ni3 and Ni4, a coarser mesh of k-points may change the gradient by up to a quarter, or by 0.04 × 10²¹ V/m² where it is small.", "Where the asymmetry is near 1, Vzz's sign and axis say little."]}, "run_times": {"this_property": ["Our DFT code, r²SCAN single point with electric field gradients, 2 runs (11 atoms): 27 s (512 k-points) and 50 s (1,092 k-points) on 16 vCPUs (AMD EPYC).", "Our DFT code, r²SCAN single point (11 atoms, 512 k-points): 43 s on 16 vCPUs (AMD EPYC).", "Together these used 32 vCPU-minutes."]}}